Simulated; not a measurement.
{"formula": "Nb3Rh", "space_group": "Fm-3m", "property": "Bader charges", "method": {"name": "r²SCAN, with Bader's analysis of the density", "program": "our DFT code", "known_error": "In our tests on over 100 crystals, our DFT code's and VASP's mean charges of an element differed by 0.01 e in the median, and by about 0.3 e at most, in perchlorates, where our DFT code's match a calculation with all the electrons."}, "notes": ["Sites are numbered by element in the order of the structure's list, and are given only where an element's atoms differ by 0.05 e or more.", "A Bader charge is not an oxidation state: in a salt it's usually smaller, and in an alloy it also counts how the atoms share the space.", "Our own script averages the atoms' charges, and gives any maximum of the density on a bond between two like atoms of a non-metal or metalloid to those atoms.", "Electrons between the atoms, as in an electride, count as an atom's unless the density has a maximum there."], "caution": "The crystal's structure or ground state is in some doubt; see the notes after the results.", "structure": {"cell": {"a": 6.442}, "sites": [["Nb", "4a", 0, 0, 0], ["Nb", "8c", 0.25, 0.25, 0.25], ["Rh", "4b", 0.5, 0.5, 0.5]], "relaxed_in": "r²SCAN", "starting_structure": "a calculated one from the Alexandria database"}, "values": {"mean_charges_e": {"Nb": 0.49, "Rh": -1.46}, "charges_of_unlike_sites_e": {"Nb1": 0.01, "Nb2": 0.73}, "mean_basin_volumes_Å3": {"Nb": 15.7, "Rh": 19.8}}, "ground_state": {"method": "r²SCAN", "program": "our DFT code", "energy_above_hull_meV_per_atom": 81, "magnetic_order": "none"}, "notes_on_the_results": {"notes": ["The remaining notes are on the crystal's structure and ground state.", "The crystal lies 81 meV per atom above another structure of this formula, a measured one (COD 1538197) in space group Pm-3n."]}, "run_times": {"this_property": ["Our DFT code, r²SCAN single point with Bader charges (4 atoms, 15×15×15 k-mesh): 19 s on 4 vCPUs (Intel Xeon)."]}}